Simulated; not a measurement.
{"formula": "Y2RhAs2", "space_group": "P6_3/mmc", "property": "relaxed structure and formation energy", "method": {"name": "r²SCAN", "program": "dft", "known_error": "On compounds other than oxides and halides in our tests, it missed measured formation enthalpies by 0.06 eV per atom and volumes by 1.6% on average. Its competing phases and elements may have used any of our builds. Put on one zero, their energies agreed within 0.13 meV per atom in nine of ten, but about one magnetic run in fifty ended in another state."}, "notes": ["The hull is built from a list of measured and predicted phases of these elements, in the same method. Most of those were relaxed by a learned potential and then loosely by DFT, which in a few left the potential's cell as it was.", "In our tests the cohesive energies of 22 transition metals missed by 0.4 eV per atom on average, and a compound carries its elements' errors in proportion.", "The states at the Fermi level are averaged over about 0.1 eV.", "A label such as As1 counts that element's sites, in the structure's order.", "The formation energy is relative to hcp Y (ferromagnetic in r²SCAN, unlike the real metal; the moments lower that metal by about 40 meV per Y atom), fcc Rh and black As (not its usual form).", "Our list of phases has no other structure of this formula, so none was compared."], "values": {"formation_energy_eV_per_atom": -1.397, "energy_above_hull_meV_per_atom": 92, "cohesive_energy_eV_per_atom": 5.28, "band_gap_eV": 0.0, "states_at_fermi_level_per_eV_per_atom": 0.56, "unenhanced_sommerfeld_coefficient_mJ_per_K2_per_mol_of_atoms": 1.33, "density_g_per_cm3": 6.51, "volume_Å3_per_atom": 21.95, "magnetic_order": "none", "dimensions_of_bonding": 3, "is_polar": false, "nearest_neighbours_Å": {"Rh–As": 2.4, "Y–As": 2.93}, "neighbours": {"Y": "6 As (3 at 2.93 and 3 at 3.11 Å) and 3 Rh at 3.11 Å [YAs₆ octahedron, angles 84 to 93°]", "Rh": "3 As at 2.40 Å and 6 Y at 3.11 Å [RhAs₃ trigonal plane]", "As1": "6 Y at 2.93 Å", "As2": "3 Rh at 2.40 Å and 6 Y at 3.11 Å"}, "shortest_distances_of_other_pairs_Å": {"Y–Y": 3.96}, "lowest_mixture_of_other_formulas": [{"formula": "YAs", "space_group": "Fm-3m", "share_of_atoms": 0.622, "formation_energy_eV_per_atom": -1.816, "structure_is_from": "the Materials Project"}, {"formula": "Y3Rh7As4", "space_group": "C2/m", "share_of_atoms": 0.311, "formation_energy_eV_per_atom": -0.99, "structure_is_from": "Alexandria"}, {"formula": "YRh2", "space_group": "Fd-3m", "share_of_atoms": 0.067, "formation_energy_eV_per_atom": -0.774, "structure_is_from": "the Materials Project"}], "energy_above_that_mixture_meV_per_atom": 92}, "structure": {"cell": {"a": 4.158, "c": 14.663}, "sites": [["Y", "4f", "1/3", "2/3", 0.6149], ["Rh", "2b", 0, 0, 0.25], ["As", "2a", 0, 0, 0], ["As", "2c", "1/3", "2/3", 0.25]], "relaxed_in": "r²SCAN", "before_relaxation": {"source": "a calculated one from the Alexandria database", "space_group": "P6_3/mmc", "cell": {"a": 4.343, "c": 13.19}, "sites": [["Y", "4f", "1/3", "2/3", 0.6168], ["Rh", "2b", 0, 0, 0.25], ["As", "2a", 0, 0, 0], ["As", "2c", "1/3", "2/3", 0.25]]}}, "notes_on_the_results": {"notes": ["DFT reaches this structure both by itself and after a learned potential has taken the relaxation's first steps. No distortion of lower symmetry was looked for, except any that an order of spins or orbitals brings, so the crystal may be unstable against one.", "Through its 6 As, Y shares a face with 1 Y, edges with 9 Y and 3 Rh, and corners with 9 Y (Y–As–Y 135 to 180°) and 3 Rh. Through its 3 As, Rh shares edges with 6 Y, and corners with 6 Y and 6 Rh (Rh–As–Rh 120°).", "Weak moments appear on a coarse mesh of k-points, but not on the finest."]}, "run_times": {"relaxation_and_ground_state": ["The learned potential PET-MAD, first guess at the structure, which DFT may not use (10 atoms): 11 s on 4 vCPUs (AMD EPYC).", "r²SCAN single point, 10 runs (10 atoms): from 7 s (54 k-points, spin-polarised) to 13 s (300 k-points, spin-polarised, light settings) on 4 vCPUs (AMD EPYC), summing to 1.7 min.", "r²SCAN single point, 5 runs (spin-polarised): from 17 s (20 atoms, 162 k-points, light settings) to 25 s (10 atoms, 576 k-points) on 16 vCPUs, summing to 1.8 min.", "r²SCAN relaxation, 4 runs (10 atoms): from 6 s (243 k-points, 2 steps) to 30 s (243 k-points, spin-polarised, 11 steps) on 16 vCPUs, summing to 69 s.", "r²SCAN relaxation (10 atoms, 72 k-points, 5 steps): 7 s on 4 vCPUs (AMD EPYC).", "r²SCAN single point with band energies (10 atoms, 300 k-points, bands at 108 k-points): 18 s on 16 vCPUs (Intel Xeon).", "Together these used 59 vCPU-minutes."]}}